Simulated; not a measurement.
{"formula": "La4MgTe7", "space_group": "Cm", "property": "refractive index and optical absorption", "method": {"name": "r²SCAN+rVV10 by independent particles, moved to HSE06's gap, without excitons, local fields, phonons or spin–orbit coupling", "program": "dft", "known_error": "In our tests on 54 crystals with direct gaps over 1.2 eV, it missed the refractive index measured below the gap by 3% on average, while Abbe numbers were about a quarter too high, and absorption near the edge was often only half the measured."}, "notes": ["If p, d or f levels of Te form a band edge, spin–orbit coupling mixes them, which can brighten a weak or forbidden transition, though not one that parity forbids. r²SCAN+rVV10 misplaces the f levels of La, so the transitions from or to them are unreliable.", "Coordinates of k are in the reciprocal axes of the conventional cell.", "The remaining notes are on the crystal's structure and ground state.", "Without spin–orbit coupling, a narrow gap in r²SCAN+rVV10 of a compound of Sb, Te, Hg or Tl can be too wide as well as too narrow.", "With spin–orbit coupling a gap in r²SCAN+rVV10 is usually too narrow, so it needn't be nearer the real one than the gap without."], "caution": "Some of these results are doubtful; see the notes after them.", "structure": {"cell": {"a": 14.666, "b": 4.437, "c": 13.21, "beta": 105.39}, "sites": [["La", "2a", 0, 0, 0], ["La", "2a", 0.1027, 0, 0.4503], ["La", "2a", 0.3085, 0, 0.2224], ["La", "2a", 0.6946, 0, 0.8117], ["Mg", "2a", 0.8714, 0, 0.5808], ["Te", "2a", 0.0287, 0, 0.7722], ["Te", "2a", 0.2691, 0, 0.6629], ["Te", "2a", 0.3359, 0, 0.9658], ["Te", "2a", 0.4631, 0, 0.4903], ["Te", "2a", 0.6614, 0, 0.0648], ["Te", "2a", 0.7305, 0, 0.3725], ["Te", "2a", 0.964, 0, 0.2241]], "relaxed_in": "r²SCAN+rVV10", "starting_structure": "a calculated one from the Alexandria database"}, "values": {"refractive_index_at_long_wavelengths": 2.94, "electronic_permittivity": 8.66, "refractive_index_at_589_nm": 3.43, "refractive_index_at_589_nm_by_polarisation": {"along b": 3.36, "at 36° from c": 3.38, "at 20° from a": 3.54}, "birefringence_at_long_wavelengths": 0.073, "birefringence_at_589_nm": 0.19, "abbe_number": null, "onset_of_direct_absorption_at_1_per_μm_eV": 1.74, "onset_above_band_gap_eV": 0.88, "onset_of_direct_absorption_at_10_per_μm_eV": 2.53, "direct_absorption_at_589_nm_per_μm": 4.4, "efficiency_of_an_ideal_solar_cell_0.5_μm_thick_by_direct_absorption_percent": 13.2}, "ground_state": {"method": "r²SCAN+rVV10", "program": "dft", "energy_above_hull_meV_per_atom": 63, "magnetic_order": "none"}, "notes_on_the_results": {"notes": ["Every transition is moved up by 0.26 eV, which makes the least direct gap 1.27 eV, as in HSE06. The band gap in HSE06 is 0.86 eV, and without phonons nothing is absorbed between the two.", "The transition across r²SCAN+rVV10's least direct gap, at a point near k = (0.71, 0, −0.12), is forbidden or nearly so: its Kane energy 2|p|²/m is under 0.01 eV. The first transition at that point whose mean Kane energy is 1 eV or more lies 1.41 eV higher.", "Direct absorption that is under 1 per μm, but can still matter in a thick piece, begins at the least direct gap of 1.27 eV.", "The polarisations' onsets lie close together: their spread, from where one reaches 1 per μm to where all do, is 0.07 eV.", "Up to 8 eV, the mean ε₂, smoothed by 0.1 eV, has a peak of 12 at 3.4 eV.", "Light of 589 nm lies above the direct gap, so the index there is the real part of a complex one, which we haven't tested and which can change fast with the wavelength. The mean index rises by 0.4619 from 656 to 486 nm, for an Abbe number of 5.3, which doesn't count, since the crystal absorbs at or near those wavelengths.", "Sunlight (AM1.5G) offers 52.1 mA/cm² above the band gap of 0.86 eV, of which a film 500 nm thick on a mirror, with no reflection at its front, absorbs 25.6 by direct transitions. With only the radiative loss of a perfect absorber with that gap, a film's efficiency would be 13.2%. With so indirect a gap a real film also absorbs with a phonon's help, as silicon does, and could be far more efficient.", "Spin–orbit coupling, which is left out, narrows the least direct gap by 0.10 eV, and may move the onsets by as much.", "The onsets share the error of HSE06's gap. In our tests on 27 semiconductors to which it gave under 1 eV, HSE06 missed the measured gap by 0.2 eV on average.", "The remaining notes are on the crystal's structure and ground state.", "The crystal's relaxation moved far from the starting structure."]}, "run_times": {"this_property": ["HSE06 single point with band energies (12 atoms, 40 k-points, bands at 3 k-points): 25 s on 32 vCPUs (AMD EPYC).", "r²SCAN+rVV10 single point with independent-particle optics (12 atoms, 96 k-points, 48-point k-mesh for the optics, 202 bands, k·p interpolation between the k-points): 54 s on 16 vCPUs (AMD EPYC).", "r²SCAN+rVV10 single point with independent-particle optics (12 atoms, 96 k-points, 1 k-point for the optics, 69 empty bands): 36 s on 16 vCPUs (AMD EPYC).", "Together these used 37 vCPU-minutes."]}}